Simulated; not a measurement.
{"material": "monolayer WSe₂ on In(101)", "family": "contacts to monolayer semiconductors", "design": {"channel": "WSe2", "contact": "In", "face": null}, "system": "monolayer WSe₂ on In(101)", "channel": "WSe₂", "contact": "In", "contact_structure": "body-centred tetragonal", "contact_face": "(101)", "method": "One unstrained sheet on a slab of the contact, relaxed in r²SCAN+rVV10 by our DFT code, with 0.1 eV of Gaussian smearing, from a structure that the learned potential PET-MAD had chosen and relaxed. The free sheet's HSE06 band edges, with spin–orbit shifts from r²SCAN in VASP, are placed by the electrostatic potential at the sheet's innermost atoms. The values are the cells' weighted mean.", "check_against_measurements": {"summary": "Against published spectra of 18 monolayers on clean conductors (such as those of Bruix et al.), hole barriers were 0.20 eV off (root mean square, and 0.64 at worst), and the change from one channel to another 0.13 eV off, while three monolayer transistors' electron barriers (Xing et al. and Liu et al.) were 0.16 to 0.63 eV under the calculated ones. The change from one contact to another is much less sure: in those spectra it was 0.23 eV off, no better than predicting no change (0.20), and in devices, mostly of thicker flakes that were calculated as one sheet, it was 0.34 eV off against 0.42, a gain that rests on one laboratory's series, with only 5 of 14 large calculated changes measured at half their size or more. One more measured contact gave no result, as its relaxation didn't settle. A later comparison, with one spectrum each of MoSSe, WSSe, PtTe₂, phosphorene, arsenene and PbI₂ (such as that of Sakano et al.), was worse: their hole barriers were 0.38 eV off (0.73 for phosphorene), and a change of channel 0.41 eV, against 0.73 for predicting none. Beyond those, only the dichalcogenides of Mo and W, PtSe₂, InSe and GaSe were compared. The other properties, the metallic compounds and most of the other contacts weren't.", "properties": {"electron barrier": {"bar": "missed, with an error of 0.23 eV in a change of contact in spectra, against 0.20 for predicting no change, though it met the bar in devices and, over all the spectra, for a change of channel", "least_change_taken_as_resolved": "0.45 eV"}, "hole barrier": {"bar": "missed, with an error of 0.23 eV in a change of contact in spectra, against 0.20 for predicting no change, though it met the bar in devices and, over all the spectra, for a change of channel", "least_change_taken_as_resolved": "0.45 eV"}}, "failed": {"a barrier's change between two contacts, against spectra": "an error in a change of 0.23 eV, against a bar of 0.40 and 0.20 for predicting no change, though it beat that against devices"}}, "limits": "This is an ideal, clean and static contact to an undoped sheet, unlike a metal that is evaporated straight onto one. The free sheet's edges are moved rigidly, which leaves out the contact's screening of the gap and the mixing of their states. Barriers read from transistors can be far lower. Only pure Fe, Co and Ni have spin, and no charge density wave is looked for, though a contact's free top layer can relax into one. The sheet can shift one thin slab's work function by up to about 0.3 eV.", "definitions": "The electron barrier is the sheet's conduction edge less the Fermi level, and the hole barrier the Fermi level less its valence edge. The spacing is between the two facing planes of atoms. The work of separation parts the two without letting either relax.", "free_sheet": {"structure": "2H", "lattice_A": [3.299, 3.299], "ionisation_energy_eV": 5.229, "electron_affinity_eV": 3.48}, "values": {"electron_barrier_eV": 0.485, "hole_barrier_eV": 1.265, "work_function_of_slab_underside_eV": 3.916, "vacuum_level_change_on_adding_sheet_eV": 0.066, "rigid_work_of_separation_J_per_m2": 0.396, "spacing_between_outer_planes_A": 3.363}, "cells": [{"contact_thickness": "4 planes", "contact_strains": [0.0276, -0.0358], "area_A2": 9.42, "weight": 0.5, "values": {"electron_barrier_eV": 0.417, "hole_barrier_eV": 1.332, "work_function_of_slab_underside_eV": 3.802, "vacuum_level_change_on_adding_sheet_eV": 0.112, "rigid_work_of_separation_J_per_m2": 0.426, "spacing_between_outer_planes_A": 3.3}, "largest_force_eV_per_A": 0.006, "structure_from_learned_potential": {"cell_A": [[3.299, 0.0, 0.0], [-1.649, 2.857, 0.0], [0.0, 0.0, 28.83]], "symbols": ["W", "Se", "Se", "In", "In", "In", "In"], "positions_A": [[1.505, 1.631, 20.161], [1.505, 3.534, 21.83], [1.506, 3.536, 18.503], [-0.073, 0.243, 15.232], [0.0, 1.677, 12.406], [1.649, 0.496, 9.735], [1.649, 2.173, 7.0]]}, "structure_after_dft": {"cell_A": [[3.299, 0.0, 0.0], [-1.649, 2.857, 0.0], [0.0, 0.0, 28.83]], "symbols": ["W", "Se", "Se", "In", "In", "In", "In"], "positions_A": [[1.514, 1.682, 20.147], [1.514, 3.586, 21.813], [1.514, 3.586, 18.478], [-0.023, 0.098, 15.178], [0.0, 1.677, 12.42], [1.649, 0.496, 9.775], [1.649, 2.173, 7.057]]}}, {"contact_thickness": "5 planes", "contact_strains": [0.0276, -0.0358], "area_A2": 9.42, "weight": 0.5, "values": {"electron_barrier_eV": 0.552, "hole_barrier_eV": 1.197, "work_function_of_slab_underside_eV": 4.03, "vacuum_level_change_on_adding_sheet_eV": 0.02, "rigid_work_of_separation_J_per_m2": 0.366, "spacing_between_outer_planes_A": 3.426}, "largest_force_eV_per_A": 0.011, "structure_from_learned_potential": {"cell_A": [[3.299, 0.0, 0.0], [-1.649, 2.857, 0.0], [0.0, 0.0, 31.577]], "symbols": ["W", "Se", "Se", "In", "In", "In", "In", "In"], "positions_A": [[1.616, 1.375, 22.908], [1.616, 3.278, 24.576], [1.617, 3.28, 21.25], [-0.055, 0.02, 17.937], [0.0, 1.677, 15.145], [1.649, 0.496, 12.437], [1.649, 2.173, 9.749], [0.0, 0.993, 7.0]]}, "structure_after_dft": {"cell_A": [[3.299, 0.0, 0.0], [-1.649, 2.857, 0.0], [0.0, 0.0, 31.577]], "symbols": ["W", "Se", "Se", "In", "In", "In", "In", "In"], "positions_A": [[1.617, 1.429, 23.038], [1.617, 3.333, 24.703], [1.617, 3.333, 21.368], [-0.012, -0.112, 17.942], [0.0, 1.677, 15.155], [1.649, 0.496, 12.384], [1.649, 2.173, 9.6], [0.0, 0.993, 6.816]]}}], "run_times": ["starting structure from the learned potential PET-MAD, 2 runs (7 to 8 atoms): 15 to 16 s each on 16 vCPUs (AMD EPYC).", "r²SCAN+rVV10 relaxation in our DFT code, 2 runs (7 to 8 atoms): 42 to 51 s each on 16 vCPUs (AMD EPYC).", "r²SCAN+rVV10 single point in our DFT code, 2 runs (7 to 8 atoms): 22 to 28 s each on 16 vCPUs (AMD EPYC).", "r²SCAN+rVV10 single points on the whole and its two parts in our DFT code (7 atoms): 34 s on 16 vCPUs (AMD EPYC).", "r²SCAN+rVV10 single points on the whole and its two parts in our DFT code (8 atoms): 14 s on 16 vCPUs (AMD EPYC)."]}